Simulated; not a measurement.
{"formula": "Na3Cu3As2", "space_group": "R-3m", "property": "spin–orbit splittings at the band edges", "method": {"name": "r²SCAN with spin–orbit coupling", "program": "dft", "known_error": "In our tests on 11 semiconductors with no atom heavier than tellurium, r²SCAN's split-off energies were typically 5% under the measured ones (in Carrier and Wei, arXiv:cond-mat/0403409), while its gaps are usually too narrow, and its spin splittings have had only one test against measurement (Sakano et al., arXiv:1205.3005)."}, "notes": ["The bands, and so the gap, were made self-consistent with spin–orbit coupling, with no atom moved.", "The crystal has an inversion, which with time reversal keeps every level twofold, so no band's spins are split.", "Coordinates of k are in the reciprocal axes of the conventional cell."], "caution": "The crystal's structure or ground state is in some doubt; see the notes after the results.", "structure": {"cell": {"a": 5.209, "c": 19.732}, "sites": [["Na", "3a", 0, 0, 0], ["Na", "6c", 0, 0, 0.4104], ["Cu", "9d", 0.5, 0, 0.5], ["As", "6c", 0, 0, 0.2581]], "relaxed_in": "r²SCAN", "starting_structure": "a guess, made by putting other elements into another crystal's structure, and relaxing or resizing it with learned potentials"}, "values": {"r²SCAN_gap_without_the_coupling_eV": 0.45, "r²SCAN_gap_with_the_coupling_eV": 0.4, "valence_top_at": "zone-boundary point k = (0, 0, 1.5)", "conduction_bottom_at": "Γ", "valence_spin_splitting_meV": 0, "valence_spin_splitting_coefficient_α_eV_Å": 0, "conduction_spin_splitting_meV": 0, "conduction_spin_splitting_coefficient_α_eV_Å": 0}, "ground_state": {"method": "r²SCAN", "program": "dft", "energy_above_hull_meV_per_atom": 0, "magnetic_order": "none"}, "notes_on_the_results": {"notes": ["Without the coupling, neither edge is a threefold level that lies clear of the other bands, so no split-off energy is given.", "The remaining notes are on the crystal's structure and ground state.", "In r²SCAN, a gap as narrow as this crystal's is often half the real one, or less."]}, "run_times": {"this_property": ["r²SCAN+SOC single point with band energies (8 atoms, 108 k-points, with a search for the band edges over many further k-points): 9 s on 16 vCPUs (Intel Xeon)."]}}